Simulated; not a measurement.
{"formula": "La2ZnGa2", "space_group": "C2/m", "property": "magnetic ground state among collinear orders", "method": {"name": "r²SCAN", "program": "dft", "known_error": "On metals with no moment on V to Ni or in an f shell in our tests, it told rightly whether a magnet has a net moment or is an antiferromagnet in 4 of 7, gave moments to 7 of 18 that have no magnetic order, and made weak magnets' moments several times too large. Its competing phases and elements may have used any of our builds. Put on one zero, their energies agreed within 0.13 meV per atom in nine of ten, but about one magnetic run in fifty ended in another state."}, "notes": ["The moments are spins alone, and a site's is that within a sphere whose radius is about 0.4 of its atom's shortest bond.", "A label such as La1 counts that element's sites, in the structure's order.", "The polarisation is averaged over about 0.1 eV."], "caution": "Some of these results are doubtful; see the notes after them.", "structure": {"cell": {"a": 10.943, "b": 4.631, "c": 11.13, "beta": 119.12}, "sites": [["La", "4i", 0.0234, 0, 0.3355], ["La", "4i", 0.1834, 0, 0.0943], ["Zn", "4i", 0.2705, 0, 0.6505], ["Ga", "4i", 0.3611, 0, 0.44], ["Ga", "4i", 0.4923, 0, 0.1191]], "relaxed_in": "r²SCAN", "starting_structure": "a calculated one from the Alexandria database"}, "values": {"magnetic_order": "ferromagnetic", "kind_of_order_is_decided_in_this_method": false, "net_moment_μB_per_formula_unit": 0.28, "magnetisation_T": 0.026, "site_moments_μB": {"La1": 0.03, "La2": 0.08}, "spin_polarisation_at_fermi_level_percent": 42, "list_of_orders": [{"order": "parallel spins", "energy_meV_per_magnetic_atom": 0}, {"order": "no moments", "energy_meV_per_magnetic_atom": 7.7}]}, "ground_state": {"method": "r²SCAN", "program": "dft", "energy_above_hull_meV_per_atom": 14}, "notes_on_the_results": {"notes": ["By their coarse meshes of k-points, the list's energies can be several meV off.", "The magnetic order is undecided, since the lowest states are too close to rank with confidence. The values are for one of them. DFT often gives a metal weak moments that the real one lacks, so this one's may not be real.", "No state is clearly lower than this one, of those found from seven collinear starts. The list's distances and energies, per magnetic atom, are from rougher runs with fewer k-points, on the structure relaxed from parallel spins. With the two compared states relaxed and with the full k-points, the best other state lies 2.4 meV per magnetic atom higher. Most of the moment lies outside the spheres of the atoms that count as magnetic, so these energies aren't couplings between those atoms' spins. One rougher run, whose opposed spins are slight within the atomic spheres, ended 1.4 meV per magnetic atom below parallel spins, and isn't counted among the other states. The atoms that count as magnetic here are half of the La."]}}